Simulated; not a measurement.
{"formula": "SnGeTe2", "space_group": "Pm", "property": "core-level binding energy in X-ray photoemission", "of": {"line": "Te 3d5/2"}, "method": {"name": "HSE06 without the valence electrons' spin–orbit coupling, with a core electron taken out of one atom in a supercell of 32 atoms, and the valence electrons relaxed (ΔSCF)", "program": "dft", "known_error": "In our tests without moments, this calculation in HSE06 put 15 measured lines of elements past Ti too low by 0.4 to 2.8 eV, so only differences between one element's crystals should be set against measurements."}, "notes": ["The hole leaves the supercell charged. The DFT code adds 0.06 eV for its periodic images, with the electrons' permittivity of 32.7 to 38.9 that it gives in r²SCAN.", "Counted from the valence band's top, an energy tells as much of that top as of the atom's charge, and a spectrum that is counted from the Fermi level would lie higher.", "If the valence band's top is mainly of the p states of Te, spin–orbit coupling would raise it, and the energy with it, by tenths of an eV.", "The sites of Te are numbered as the structure lists them, and a value without a site is the mean over its atoms.", "The energies are the calculation's own, with no measured line to set their scale. In the supercell, the DFT code's search for a lower state of the electrons was off. Satellites, vibrations and surfaces are left out.", "The remaining notes are on the crystal's structure and ground state.", "With spin–orbit coupling a gap in r²SCAN+rVV10 is usually too narrow, so it needn't be nearer the real one than the gap without."], "caution": "The crystal's structure or ground state is in some doubt; see the notes after the results.", "structure": {"cell": {"a": 4.478, "b": 4.32, "c": 6.234, "beta": 92.43}, "sites": [["Sn", "1a", 0, 0, 0], ["Ge", "1b", 0.4589, 0.5, 0.5198], ["Te", "1a", 0.0429, 0, 0.4858], ["Te", "1b", 0.5253, 0.5, 0.9706]], "relaxed_in": "r²SCAN+rVV10", "starting_structure": "an ordered model of a disordered alloy, made by putting other elements into a structure from the Materials Project or the Crystallography Open Database and relaxing it with the learned potential PET-OMat"}, "values": {"binding_energy_from_the_valence_band_top_eV": 569.86, "binding_energy_from_the_valence_band_top_by_site_eV": {"Te1": 569.85, "Te2": 569.87}, "counted_from": "the valence band's top"}, "ground_state": {"method": "r²SCAN+rVV10", "program": "dft", "energy_above_hull_meV_per_atom": 34, "magnetic_order": "none"}, "notes_on_the_results": {"notes": ["The same calculation in plain r²SCAN gives a mean of 572.69 eV. Part of that difference is the core's own, and alike in all of the element's crystals.", "The energies include +0.43 eV, by which a finer search of the k-points moves their zero in the ground state's own functional.", "The remaining notes are on the crystal's structure and ground state.", "In r²SCAN+rVV10, a gap as narrow as this crystal's is often half the real one, or less."]}, "run_times": {"this_property": ["HSE06 single point (4 atoms, 64 k-points): 9 s on 16 vCPUs (AMD EPYC).", "r²SCAN DFPT permittivity and Born charges with their ground state (4 atoms, 280 k-points, 1,404-point k-mesh for the density and further k-points of its own for the field's response): 3.2 min on 16 vCPUs (AMD EPYC).", "pydefect, image-charge correction: 2 s on 4 vCPUs (Intel Xeon).", "HSE06 ΔSCF core-level binding energy from a ground state and a spin-polarised core-hole run, 2 runs (32 atoms, 8 k-points): 10 to 20 min each on 32 vCPUs (AMD EPYC).", "r²SCAN+rVV10 single point (4 atoms, 64 k-points): 14 s on 4 vCPUs (Intel Xeon).", "r²SCAN single point (4 atoms, 64 k-points): 5 s on 4 vCPUs (AMD EPYC).", "r²SCAN ΔSCF core-level binding energy from a ground state and a spin-polarised core-hole run, 2 runs (32 atoms, 8 k-points): 39 to 51 s each on 16 vCPUs (AMD EPYC).", "Together these used 17 vCPU-hours."]}}